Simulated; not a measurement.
{"material": "amorphous Ge₂₄As₁₄Sb₆Te₅₆", "family": "selector and phase-change alloys", "design": {"base": "Te", "second": "Sb", "second_percent": 6, "third": "As", "third_percent": 14, "fourth": "Ge", "fourth_percent": 24}, "nominal_atomic_percent": {"As": 14.0, "Ge": 24.0, "Sb": 6.0, "Te": 56.0}, "method": "One cell of this glass, which learned potentials quenched from the melt and DFT then relaxed. One cell's values scatter about the glass's. The melts were cooled under a load, which was chosen to bring six trial glasses near their measured densities. So fast a quench leaves more disorder than a real glass has, and the composition may really crystallise or unmix. VASP then calculated the cells in r²SCAN+rVV10 at one k-point, without spin. A cell counts as relaxed if no force is over 0.15 eV/Å. A learned potential proposes how the ions follow a strain or a field, and directions in which it slides are pinned. That can leave one cell's modulus a fifth too high. The moduli are Voigt's averages, an upper bound. Neighbours are counted within 0.4 Å of the sum of their covalent radii but not across four-membered rings, and their means are over the atoms. The mean bond length averages each kind of bond's median. The formation energy is from the elements' crystals and molecules, whose runs had their own cutoff and k-meshes, with no correction. The electrons' responses are plain r²SCAN's. The spectrum is of independent electrons on a finer mesh, with the empty bands raised by HSE06's shift. Tauc's line is fitted where α is 100,000 to 400,000 per cm. The index is at 1550 nm, from that spectrum alone. The index leaves out the defects' absorption, below the Tauc gap or under 0.25 eV in r²SCAN. A nearly gapless cell's index can be a fifth from the others'.", "check_against_measurements": {"summary": "Against measurements on chalcogenide films and glasses, this method's mean error, and its root-mean-square error in a change, were: density 3% low and 4% (32 cases, and 1 with no value); Young's modulus 14% low and 20% (32 cases); index 7% high and 11% (18 cases); dielectric constant κ 4% high and 24% (8 cases, and 2 with no value); Tauc gap 22% low and 29% (27 cases). Over amorphous materials of all sorts, they were 1% high and 2% for 50 bond lengths, and 1% high and 13% for 53 coordination numbers. Between like materials the Tauc gap did no better than predicting no change. There were too few cases to judge dielectric constant κ. No formation energy or thermal conductivity was compared.", "properties": {"density": {"bar": "met", "least_change_taken_as_resolved": "10%"}, "Young's modulus": {"bar": "missed, with an error in a change of 20%, against a bar of 13% and 44% for predicting no change", "least_change_taken_as_resolved": "22%"}, "refractive index": {"bar": "missed, with an error in a change of 11%, against a bar of 3.5% and 22% for predicting no change", "least_change_taken_as_resolved": "13%"}, "mean bond length": {"bar": "missed, with an error in a change of 2.7% among films, against a bar of 2% and 22% for predicting no change", "least_change_taken_as_resolved": "4%"}, "mean coordination number": {"bar": "missed, with an error in a change of 13% (15% among films), against a bar of 10% and 69% for predicting no change", "least_change_taken_as_resolved": "17%"}}, "failed": {"Tauc gap, between like materials": "an error in a change of 29%, against a bar of 9% and 24% for predicting no change"}}, "atoms_in_the_cell": {"As": 14, "Ge": 24, "Sb": 6, "Te": 56}, "density_g_per_cm3": 5.327, "youngs_modulus_gpa": 20.978, "mean_coordination": 2.7, "mean_bond_length_angstrom": 2.658, "formation_energy_ev_per_atom": 0.045, "static_dielectric_constant": 24.105, "refractive_index": 4.19, "tauc_gap_ev": 0.651, "bulk_modulus_gpa": 16.653, "shear_modulus_gpa": 8.131, "electronic_dielectric_constant": 13.961, "hse06_gap_between_levels_at_gamma_ev": 0.855, "failures": [], "structure_from_the_learned_potential": {"cubic_cell_side_angstrom": 14.752, "positions_angstrom": {"As": [[2.462, 12.787, 2.765], [0.754, 1.598, 14.72], [5.729, 1.486, 0.211], [9.365, 12.301, 6.641], [5.55, 11.429, 4.876], [10.167, 14.697, 13.076], [4.169, 12.406, 0.987], [10.494, 4.853, 2.97], [1.65, 7.449, 0.669], [9.483, 6.034, 10.18], [0.174, 11.079, 14.703], [10.655, 0.209, 6.421], [1.189, 13.91, 6.834], [4.716, 3.855, 9.946]], "Ge": [[9.305, 11.015, 8.752], [3.766, 0.021, 0.294], [8.755, 3.96, 11.308], [4.298, 3.523, 0.24], [10.258, 9.544, 11.925], [9.238, 11.504, 13.097], [0.606, 9.411, 1.708], [11.296, 1.947, 13.891], [2.001, 4.219, 3.825], [14.446, 5.296, 12.834], [13.91, 14.3, 11.58], [6.943, 6.087, 1.99], [7.448, 10.44, 1.743], [14.165, 12.876, 8.257], [9.671, 5.869, 5.072], [6.349, 3.614, 11.746], [2.7, 11.053, 9.512], [10.454, 0.025, 2.393], [12.362, 13.589, 5.228], [12.257, 3.086, 9.864], [11.063, 6.309, 13.902], [7.709, 10.714, 5.761], [14.703, 7.369, 4.687], [3.858, 1.971, 7.034]], "Sb": [[3.905, 8.57, 14.432], [6.245, 10.824, 10.786], [7.03, 3.468, 5.029], [4.943, 13.196, 6.792], [12.925, 5.769, 7.378], [3.238, 7.015, 8.396]], "Te": [[12.179, 9.008, 13.654], [6.65, 10.877, 13.614], [7.072, 6.365, 4.812], [2.285, 10.301, 3.478], [12.376, 14.417, 9.307], [9.399, 3.861, 6.744], [13.109, 11.408, 6.399], [0.222, 11.357, 10.253], [8.308, 3.459, 2.482], [2.218, 0.26, 12.942], [9.605, 1.914, 10.061], [8.477, 12.718, 10.594], [10.965, 7.761, 6.164], [6.254, 1.093, 12.455], [12.215, 13.095, 13.355], [13.237, 8.846, 3.099], [14.346, 0.621, 5.162], [8.494, 7.568, 12.038], [5.712, 5.286, 13.659], [11.569, 12.532, 3.025], [9.795, 7.01, 1.593], [2.41, 10.712, 6.913], [11.992, 2.439, 5.989], [13.682, 4.974, 4.713], [8.758, 14.24, 0.501], [2.656, 11.169, 13.781], [6.036, 2.111, 8.463], [2.147, 0.717, 8.631], [12.036, 5.714, 10.886], [9.465, 3.811, 13.853], [0.23, 13.173, 1.471], [7.313, 9.432, 8.016], [4.646, 4.292, 2.722], [13.343, 2.23, 12.265], [0.183, 3.797, 8.686], [3.276, 4.39, 6.26], [13.183, 5.254, 0.486], [8.822, 9.39, 3.899], [10.169, 10.115, 0.597], [6.544, 12.826, 2.874], [0.72, 7.837, 12.97], [1.643, 4.095, 14.608], [4.437, 0.553, 4.947], [14.722, 7.982, 7.265], [5.408, 8.686, 2.11], [1.386, 5.557, 10.34], [3.613, 8.872, 10.56], [4.393, 8.859, 6.384], [12.125, 1.909, 1.619], [8.884, 0.374, 4.493], [7.572, 14.04, 7.51], [11.41, 9.784, 9.6], [2.357, 6.893, 3.812], [5.836, 6.053, 9.099], [4.342, 12.888, 10.383], [2.298, 1.228, 2.115]]}}, "structure_relaxed_by_dft": {"cubic_cell_side_angstrom": 14.927, "positions_angstrom": {"As": [[2.852, 12.884, 3.029], [0.951, 1.744, 14.868], [5.824, 1.62, 0.141], [9.405, 12.555, 6.971], [5.738, 11.432, 5.068], [10.335, 14.784, 13.185], [4.497, 12.628, 1.159], [10.624, 5.094, 2.83], [1.562, 7.366, 1.218], [9.672, 5.85, 10.019], [0.17, 11.147, 0.416], [10.665, 0.26, 6.352], [1.085, 14.162, 6.902], [4.795, 3.969, 10.045]], "Ge": [[9.306, 11.119, 8.977], [3.919, 0.048, 0.456], [8.934, 3.857, 11.276], [4.533, 3.76, 0.178], [10.466, 9.283, 12.009], [8.787, 10.867, 12.903], [0.72, 9.491, 2.136], [11.371, 1.94, 13.956], [1.842, 4.511, 4.128], [14.851, 5.263, 13.216], [14.03, 14.469, 11.812], [7.199, 6.4, 1.744], [7.787, 10.782, 2.065], [14.232, 13.115, 8.355], [9.77, 5.992, 4.973], [6.505, 3.706, 11.771], [2.409, 11.223, 9.554], [10.502, 0.084, 2.296], [12.471, 13.862, 5.202], [12.389, 2.72, 9.82], [11.39, 6.394, 14.03], [8.023, 10.842, 5.853], [14.891, 7.475, 5.154], [3.892, 1.961, 7.107]], "Sb": [[3.591, 8.416, 14.77], [5.827, 10.565, 10.573], [6.802, 3.835, 4.627], [5.006, 13.23, 6.895], [13.059, 5.692, 7.773], [3.148, 7.205, 8.527]], "Te": [[12.549, 8.91, 13.465], [6.339, 10.093, 13.33], [7.207, 6.68, 4.602], [2.714, 10.346, 3.596], [12.408, 14.502, 9.559], [9.282, 3.924, 6.533], [13.198, 11.691, 6.439], [14.905, 11.562, 10.362], [8.439, 3.659, 2.304], [2.157, 14.789, 13.415], [9.761, 1.793, 10.022], [8.273, 12.624, 10.922], [11.127, 7.808, 6.101], [6.052, 1.232, 12.509], [12.397, 13.252, 13.586], [13.511, 8.994, 3.535], [14.399, 0.791, 5.373], [8.68, 7.377, 11.884], [5.89, 5.453, 13.621], [11.805, 12.839, 2.908], [10.106, 7.261, 1.455], [2.236, 10.867, 6.952], [11.884, 2.599, 6.057], [14.076, 5.046, 4.855], [8.794, 14.612, 0.362], [2.561, 11.086, 14.222], [6.077, 2.226, 8.53], [2.157, 0.726, 8.711], [12.207, 5.59, 10.672], [9.524, 3.781, 13.832], [0.492, 13.218, 1.993], [7.904, 9.112, 7.871], [4.67, 4.977, 2.483], [13.456, 2.219, 12.379], [0.255, 3.972, 8.841], [3.339, 4.418, 6.414], [13.438, 5.166, 0.503], [9.324, 9.644, 3.951], [9.812, 10.903, 0.376], [6.674, 13.139, 2.806], [0.845, 7.79, 13.629], [2.264, 3.751, 13.671], [4.536, 0.502, 5.061], [14.635, 8.067, 7.709], [5.82, 9.031, 1.896], [1.553, 5.771, 10.444], [3.228, 9.033, 10.806], [4.898, 9.797, 7.244], [12.152, 1.984, 1.547], [8.946, 0.391, 4.419], [7.541, 14.185, 7.813], [11.483, 10.002, 9.736], [2.482, 7.144, 4.506], [5.758, 6.241, 9.207], [4.194, 12.871, 10.578], [2.447, 1.439, 2.143]]}}, "run_times": ["melt and quench on a learned NEP in LAMMPS, and an anneal on PET-MAD-S 1.6, 6 runs (100 atoms): 1,176 to 1,592 s each on 4 vCPUs (AMD EPYC).", "r²SCAN+rVV10 relaxation in VASP, 6 runs (100 atoms): 568 to 1,984 s each on 16 vCPUs (AMD EPYC, Intel Xeon).", "r²SCAN response to a field in VASP, with no result, 2 runs: 117 to 8,445 s each on 16 vCPUs (AMD EPYC).", "r²SCAN+rVV10 elastic constants in VASP, 6 runs (100 atoms): 879 to 2,001 s each on 16 vCPUs (AMD EPYC).", "HSE06 levels in VASP, 4 runs (100 atoms): 229 to 313 s each on 16 vCPUs (AMD EPYC).", "r²SCAN optical spectrum in VASP, 4 runs (100 atoms): 479 to 1,004 s each on 16 vCPUs (AMD EPYC, Intel Xeon).", "r²SCAN response to a field in VASP, 2 runs (100 atoms): 2,780 to 3,408 s each on 16 vCPUs (AMD EPYC, Intel Xeon).", "r²SCAN+rVV10 force constants in VASP, 2 runs (100 atoms): 700 to 1,342 s each on 16 vCPUs (AMD EPYC)."]}